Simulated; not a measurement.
{"formula": "RbK2CeCl6", "space_group": "P2_1/c", "property": "orbital make-up of the electronic states", "method": {"name": "r²SCAN+U (U = 1 eV on Ce), with Löwdin's projections of the states", "program": "dft", "known_error": "We haven't tested it with a U on an f shell, and without a U another choice of orbitals often changes a share by 10 to 60% of itself, and typically moves a centre by 0.1 eV, or by 0.3 for an early metal's d and 0.7 for a metal's p."}, "notes": ["The DFT code projects the states on free atoms' orbitals, made orthogonal by Löwdin's method, and our own script averages over energy, so counts and shares are approximate.", "A shell's centre is the mean energy of the middle 80% of its filled states, over all its element's atoms, and its marks are the means around their 10% and 90% points. Its count includes its share of the bonds, so a formally empty shell has one too.", "Energies are from the valence-band top, and states are counted down to −12 eV, or −17 for Rb 4p, K 3p, Ce 5d and Cl 3p. A shell may have gaps between its marks, so its centre is a mean and needn't be a level. Weight in a distant band can pull a mark far out, and the centre too.", "The U lowers the filled states of the shell that it acts on and raises the empty ones, so these figures depend on its size.", "The shares of the highest filled and the lowest empty state are means over any states that are degenerate with them. Those within 0.3 eV can differ, since a flatter band nearby can outweigh that state.", "The rest of the states lies in shells that aren't named, such as most elements' outer s, or in no orbital, as between the atoms. Most metals' empty p shells aren't projected on, so their neighbours' counts and shares take in part of that weight.", "The d shell of Ce is wide enough to take in part of the neighbours' states, so its weight in the filled states can be too high.", "These states are calculated without spin–orbit coupling, which would split Ce 4f and Rb 4p.", "The remaining notes are on the crystal's structure and ground state.", "In our tests on UO₂, CeO₂ and CeF₃, the gap in r²SCAN+U was about 1 to 3 eV too narrow (against the measured gaps in Chen and Kaltsoyannis, J. Phys. Chem. C 126, 11426, 2022; Lukens et al., Chemical Science, 2023; and Itoh et al., Journal of Luminescence, 2009).", "r²SCAN+U can choose the wrong magnetic order, or give one to a crystal that really has none."], "caution": "The crystal's structure or ground state is in some doubt; see the notes after the results.", "values": {"filled_shells": {"Rb 4p": {"electrons_per_atom": 6.0, "centre_eV": -10.42, "lower_mark_eV": -10.5, "upper_mark_eV": -10.4}, "K 3p": {"electrons_per_atom": 6.0, "centre_eV": -13.36, "lower_mark_eV": -13.4, "upper_mark_eV": -13.3}, "Ce 5d": {"electrons_per_atom": 1.6, "centre_eV": null, "lower_mark_eV": null, "upper_mark_eV": -3.1}, "Ce 4f": {"electrons_per_atom": 1.2, "centre_eV": -0.23, "lower_mark_eV": -2.6, "upper_mark_eV": 0.0}, "Cl 3p": {"electrons_per_atom": 5.6, "centre_eV": -2.93, "lower_mark_eV": -3.7, "upper_mark_eV": -2.4}}, "shares_within_0.3_eV_of_the_valence_band_top_percent": {"Ce 4f": 100}, "shares_within_0.3_eV_of_the_conduction_band_bottom_percent": {"Ce 4f": 96, "Cl 3p": 3, "the rest": 1}, "shares_of_the_highest_filled_state_percent": {"Ce 4f": 100}, "shares_of_the_lowest_empty_state_percent": {"Ce 4f": 96, "Cl 3p": 3, "the rest": 1}, "other_spins_edge_below_the_valence_band_top_eV": 2.26, "other_spins_edge_above_the_conduction_band_bottom_eV": 0.83, "top_and_bottom_have_opposite_spins": false}, "structure": {"cell": {"a": 7.584, "b": 8.233, "c": 12.934, "beta": 122.66}, "sites": [["Rb", "2a", 0, 0, 0], ["K", "4e", 0.2051, 0.0682, 0.7289], ["Ce", "2d", 0.5, 0, 0.5], ["Cl", "4e", 0.151, 0.1671, 0.4542], ["Cl", "4e", 0.2412, 0.7278, 0.4021], ["Cl", "4e", 0.415, 0.0883, 0.2707]], "relaxed_in": "r²SCAN+U (U = 1 eV on Ce)", "starting_structure": "a calculated one from the Alexandria database"}, "ground_state": {"method": "r²SCAN+U", "program": "dft", "energy_above_hull_meV_per_atom": 34, "magnetic_order": "ferromagnetic", "kind_of_order_is_decided_in_this_method": false}, "notes_on_the_results": {"notes": ["Part of Ce 5d lies far down, among the s bands, which pull its lower mark down to −15.2 eV, and can pull its centre too, which comes out at −5.04 eV, so neither is given as a value.", "The highest energy at which Rb 4p holds most of the states is −10.38 eV, and the next band begins 6.50 eV above that. The highest energy at which K 3p holds most of the states is −13.23 eV, and the next band begins 2.75 eV above that.", "The remaining notes are on the crystal's structure and ground state.", "The magnetic order is undecided, since the lowest states are too close to rank with confidence. The spins lie 7.6 Å or more apart and hardly couple, so they would be paramagnetic at all but the lowest temperatures.", "The electrons with a U may settle in several states, and this is the lowest that a search found in this cell."]}, "run_times": {"this_property": ["r²SCAN+U single point with density of states (20 atoms, 36 k-points, 280-point k-mesh for the density of states, spin-polarised): 2.4 min on 16 vCPUs (Intel Xeon)."]}}